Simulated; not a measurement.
{"formula": "Y2MgSnO6", "space_group": "R3", "property": "electronic permittivity and Born charges", "method": {"name": "HSE06 perturbation theory, with the ions held, on the structure from r²SCAN", "program": "dft", "known_error": "In our tests of HSE06 on 19 crystals without moments, the electronic permittivity was typically 2% from the measured one, and at worst 35% too low."}, "notes": ["The indices and the reflectance, at normal incidence, hold well below the gap and above the vibrations, and the polarisability is by Clausius and Mossotti's relation. A single permittivity is a mean over directions, and the single index and the reflectance follow from the mean electronic permittivity. The principal indices are listed lowest first, and the birefringence is their spread.", "Tensors have x along a and y in the plane of a and b, and a Born tensor is that of the atom at its site's listed position, with a row for each direction of the field. An element's sites are numbered in the structure's order.", "The structure's stability wasn't tested in HSE06.", "The values leave out spin–orbit coupling.", "The remaining notes are on the crystal's structure and ground state.", "The gap in r²SCAN is typically 20 to 30% too narrow, by our tests."], "structure": {"cell": {"a": 5.532, "c": 14.169}, "sites": [["Y", "3a", 0, 0, 0], ["Y", "3a", 0, 0, 0.5001], ["Mg", "3a", 0, 0, 0.2222], ["Sn", "3a", 0, 0, 0.7188], ["O", "9b", 0.0628, 0.3497, 0.7886], ["O", "9b", 0.0645, 0.7068, 0.2894]], "relaxed_in": "r²SCAN", "starting_structure": "a calculated one from the Alexandria database"}, "values": {"electronic_permittivity": 3.64, "refractive_index": 1.91, "principal_refractive_indices": [1.877, 1.923, 1.923], "birefringence": 0.046, "reflectance_below_the_gap": 0.097, "electronic_polarisability_Å3_per_formula_unit": 14.0, "electronic_permittivity_tensor": [[3.7, 0, 0], [0, 3.7, 0], [0, 0, 3.52]], "born_charges_e": [{"site": "Y1", "mean": 3.71, "tensor": [[3.97, 0.18, 0], [-0.18, 3.97, 0], [0, 0, 3.19]]}, {"site": "Y2", "mean": 3.77, "tensor": [[3.78, 0.03, 0], [-0.03, 3.78, 0], [0, 0, 3.75]]}, {"site": "Mg", "mean": 2.21, "tensor": [[2.22, -0.1, 0], [0.1, 2.22, 0], [0, 0, 2.19]]}, {"site": "Sn", "mean": 3.83, "tensor": [[3.88, -0.17, 0], [0.17, 3.88, 0], [0, 0, 3.72]]}, {"site": "O1", "mean": -2.26, "tensor": [[-2.34, 0.02, 0.43], [0.05, -2.35, -0.1], [0.52, -0.17, -2.09]]}, {"site": "O2", "mean": -2.24, "tensor": [[-2.47, -0.21, 0.09], [-0.28, -2.07, 0.25], [0.04, 0.29, -2.19]]}]}, "ground_state": {"method": "r²SCAN", "program": "dft", "energy_above_hull_meV_per_atom": 67, "magnetic_order": "none"}, "run_times": {"this_property": ["HSE06 single point (10 atoms, 25 k-points): 7 s on 16 vCPUs (Intel Xeon).", "HSE06 DFPT permittivity and Born charges with their ground state (10 atoms, 25 k-points, further k-points of its own for the field's response): 22 s on 16 vCPUs (AMD EPYC).", "Together these used 7.7 vCPU-minutes."]}}